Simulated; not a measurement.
{"formula": "Ca4GdO(BO3)3", "space_group": "Cm", "property": "surface energy and band edges", "of": {"face": "(1 1 -1)", "terminations": ["half a plane of Ca2O2, with Ca at 0.73 Å beneath it as cut", "half a plane of Ca2O2, with O at 0.59 Å beneath it as cut"]}, "method": {"name": "r²SCAN on a slab", "program": "dft"}, "notes": ["The cut leaves half of one plane on each side, and a face that ends in a whole plane can have very different values.", "The cut breaks 15.0 Ca–O (2.33 to 2.60 Å) and 3.0 Gd–O (2.24 to 2.35 Å) bonds per nm², for the two new faces together.", "The slab's two sides differ, so its energy and stress are their means, and any pair of numbers is in the order of the terminations.", "The slab is bare and stoichiometric. A learned potential (PET-OMat, with Tb for Gd) chose its cut.", "The remaining notes are on the crystal's structure and ground state.", "The gap in r²SCAN is typically 20 to 30% too narrow, by our tests.", "r²SCAN can choose the wrong magnetic order, or give one to a crystal that really has none."], "caution": "Some of these results are doubtful; see the notes after them.", "structure": {"cell": {"a": 8.077, "b": 15.998, "c": 3.552, "beta": 101.28}, "sites": [["Ca", "4b", 0, 0.1127, 0], ["Ca", "4b", 0.1227, 0.3175, 0.3293], ["Gd", "2a", 0.3592, 0, 0.6728], ["B", "2a", 0.7341, 0, 0.3733], ["B", "4b", 0.3093, 0.1944, 0.7549], ["O", "2a", 0.1855, 0, 0.0924], ["O", "2a", 0.5599, 0, 0.2765], ["O", "4b", 0.1521, 0.1718, 0.5572], ["O", "4b", 0.3201, 0.4253, 0.4214], ["O", "4b", 0.3279, 0.269, 0.9502], ["O", "4b", 0.4472, 0.1429, 0.7527]], "relaxed_in": "r²SCAN", "starting_structure": "a measured one from the Crystallography Open Database", "slab": {"atoms": 108, "thickness_A": 20.2, "surface_cell": {"a": 8.16, "b": 8.96, "gamma": 65.9}}}, "values": {"mean_surface_energy_J_per_m2": null, "ionisation_energy_eV": null, "electron_affinity_eV": null}, "ground_state": {"method": "r²SCAN", "program": "dft", "energy_above_hull_meV_per_atom": 0, "magnetic_order": "antiferromagnetic"}, "notes_on_the_results": {"notes": ["As cut, the slab has an electric field inside, from a polar cut or from charge that passes between its sides, and it wasn't relaxed. Another termination of this face needn't have one. Such a field tilts a slab's levels, and makes its energy depend on its thickness. So its figures are unreliable, and none is given as a value."], "on_the_method": {"known_error": "None applies, since it gives no value."}}, "run_times": {"this_property": ["The learned potential PET-OMat, first guess at the structure, which DFT may not use (36 atoms): 14 s on 4 vCPUs (AMD EPYC).", "The learned potential PET-OMat, screening and relaxations of candidate slabs, 10 runs: from 6 s (at most 96 atoms) to 8.7 min (at most 200 atoms, 8 faces) on 16 vCPUs, summing to 28 min.", "r²SCAN single point, 23 runs (spin-polarised): from 18 s (36 atoms, 36 k-points) to 33 min (108 atoms, 49 k-points, cell with vacuum) on 16 vCPUs, summing to 3.8 h.", "r²SCAN single point, 5 runs (spin-polarised, cell with vacuum): from 6.5 min (108 atoms, 49 k-points) to 24 min (180 atoms, 28 k-points) on 32 vCPUs (AMD EPYC), summing to 75 min.", "r²SCAN single point with band energies, 2 runs (36 atoms, bands at 1 k-point, spin-polarised): 26 s (12 k-points) and 30 s (3×3×3 k-mesh) on 16 vCPUs (Intel Xeon).", "HSE06 single point with band energies (36 atoms, 12 k-points, bands at 2 k-points, spin-polarised): 1.9 min on 16 vCPUs (Intel Xeon).", "Together these used 108 vCPU-hours.", "These runs were for 9 cuts of its faces together."]}}